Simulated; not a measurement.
{"formula": "CsTlZrCl6", "space_group": "P-31c", "property": "Bader charges", "method": {"name": "r²SCAN+rVV10, with Bader's analysis of the density", "program": "our DFT code", "known_error": "In our tests on over 100 crystals, our DFT code's and VASP's mean charges of an element differed by 0.01 e in the median, and by about 0.3 e at most, in perchlorates, where our DFT code's match a calculation with all the electrons."}, "notes": ["A Bader charge is not an oxidation state: in a salt it's usually smaller, and in an alloy it also counts how the atoms share the space.", "Our own script averages the atoms' charges, and gives any maximum of the density on a bond between two like atoms of a non-metal or metalloid to those atoms.", "The values leave out spin–orbit coupling.", "The remaining notes are on the crystal's structure and ground state.", "The gap of a halide in r²SCAN+rVV10 is typically 25 to 35% too narrow, by our tests."], "structure": {"cell": {"a": 7.767, "c": 12.151}, "sites": [["Cs", "2b", 0, 0, 0], ["Tl", "2c", "1/3", "2/3", 0.25], ["Zr", "2d", "2/3", "1/3", 0.25], ["Cl", "12i", 0.0663, 0.4134, 0.6323]], "relaxed_in": "r²SCAN+rVV10", "starting_structure": "a calculated one from the Alexandria database"}, "values": {"mean_charges_e": {"Cs": 0.89, "Tl": 0.79, "Zr": 2.46, "Cl": -0.69}, "mean_basin_volumes_Å3": {"Cs": 38.6, "Tl": 33.7, "Zr": 11.7, "Cl": 34.6}}, "ground_state": {"method": "r²SCAN+rVV10", "program": "our DFT code", "energy_above_hull_meV_per_atom": 86, "magnetic_order": "none"}, "notes_on_the_results": {"notes": ["The basins leave out 8% of the cell, where the density is under 0.001 electrons per bohr³."]}, "run_times": {"this_property": ["Our DFT code, r²SCAN+rVV10 single point with Bader charges (18 atoms, 75 k-points): 10 s on 16 vCPUs (Intel Xeon)."]}}